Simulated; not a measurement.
{"series": "AlN with n Sc on cation sites, in a cell of 48 formula units, as a film at +1% strain", "what_changes": "the number n", "about": "These values are gathered from the members' own records, and the series may have further members that aren't given here. A pair of members is compared in the methods that have both. The methods disagree on it if two put it in opposite orders, each by more than any stated margin, and it's otherwise too close to tell if one is within that margin. Signs are counted likewise. A percentage is null where the mean size is within the margin. Agreement between methods doesn't show that they're right.", "quantities": [{"quantity": "the wurtzite phase's gap, in eV", "methods_and_checks": ["DFT, from structures that the learned potential PET-MAD proposed. Each semilocal functional has its own relaxations, and any other method is a single point on those of r²SCAN+rVV10. A film is a bulk cell, strained from its own composition's stress-free wurtzite phase. The gap counts a defect's level. The nearest checks against measurements follow. The HSE06 gap, against AlScN, AlBN, AlYN and ZnMgO films: 12% off on 13 values (mark 10%); the changes are 39% off; 7 of 8 go the right way. This missed our marks."], "members": [{"member": "n = 0 (Al48N48)", "r²SCAN+rVV10": 4.68, "r²SCAN": 4.69, "PBEsol": 3.91, "LDA": 4.21, "HSE06": 5.41, "G₀W₀@r²SCAN": 6.19}, {"member": "n = 4 (Al44Sc4N48)", "r²SCAN+rVV10": 4.5, "r²SCAN": 4.52, "PBEsol": 3.81, "LDA": 3.94, "HSE06": 5.27}, {"member": "n = 8 (Al40Sc8N48)", "r²SCAN+rVV10": 4.05, "r²SCAN": 4.08, "PBEsol": 3.54, "LDA": 3.51, "HSE06": 4.96}, {"member": "n = 12 (Al36Sc12N48)", "r²SCAN+rVV10": 3.71, "r²SCAN": 3.75, "PBEsol": 3.2, "LDA": 3.15, "HSE06": 4.59}, {"member": "n = 13 (Al35Sc13N48)", "r²SCAN+rVV10": 3.69, "r²SCAN": 3.74, "PBEsol": 3.18, "LDA": 3.14, "HSE06": 4.57}, {"member": "n = 16 (Al32Sc16N48)", "r²SCAN+rVV10": 3.45, "r²SCAN": 3.51, "PBEsol": 2.93, "LDA": 2.84, "HSE06": 4.32}, {"member": "n = 20 (Al28Sc20N48)", "r²SCAN+rVV10": 3.22, "r²SCAN": 3.34, "PBEsol": 2.6, "LDA": 2.35, "HSE06": 4.07}, {"member": "n = 24 (Al24Sc24N48)", "note": "The wurtzite phase isn't kept in PBEsol and LDA.", "r²SCAN+rVV10": 2.3, "r²SCAN": 2.57, "HSE06": 3.1}], "agreement": {"margin": 0.03, "all methods": {"on_each_member's_sign": {"agree": 8, "disagree": 0}, "on_each_pair's_order": {"agree": 27, "disagree": 0, "too_close_to_tell": 1}}, "r²SCAN against r²SCAN+rVV10": {"on_each_member's_sign": {"agree": 8, "disagree": 0}, "on_each_pair's_order": {"agree": 27, "disagree": 0, "too_close_to_tell": 1}, "mean_difference": 0.075, "mean_absolute_difference_as_percent_of_the_mean_size": 2.0, "mean_absolute_difference_in_changes_between_members_as_percent_of_their_mean_size": 9.7}, "HSE06 against r²SCAN+rVV10": {"on_each_member's_sign": {"agree": 8, "disagree": 0}, "on_each_pair's_order": {"agree": 27, "disagree": 0, "too_close_to_tell": 1}, "mean_difference": 0.836, "mean_absolute_difference_as_percent_of_the_mean_size": 22.6, "mean_absolute_difference_in_changes_between_members_as_percent_of_their_mean_size": 8.3}, "PBEsol against r²SCAN+rVV10": {"on_each_member's_sign": {"agree": 7, "disagree": 0}, "on_each_pair's_order": {"agree": 20, "disagree": 0, "too_close_to_tell": 1}, "mean_difference": -0.59, "mean_absolute_difference_as_percent_of_the_mean_size": 15.1, "mean_absolute_difference_in_changes_between_members_as_percent_of_their_mean_size": 18.3}, "LDA against r²SCAN+rVV10": {"on_each_member's_sign": {"agree": 7, "disagree": 0}, "on_each_pair's_order": {"agree": 20, "disagree": 0, "too_close_to_tell": 1}, "mean_difference": -0.594, "mean_absolute_difference_as_percent_of_the_mean_size": 15.2, "mean_absolute_difference_in_changes_between_members_as_percent_of_their_mean_size": 19.7}}}, {"quantity": "the barrier to uniform reversal by the layered hexagonal structure, in meV per formula unit", "methods_and_checks": ["DFT, from structures that the learned potential PET-MAD proposed. Each semilocal functional has its own relaxations, and any other method is a single point on those of r²SCAN+rVV10. A film is a bulk cell, strained from its own composition's stress-free wurtzite phase. A barrier is its top over the starting state, so it leaves out the larger climb from any lower structure on the way. Barriers have no measured values. The nearest checks against measurements follow, for r²SCAN+rVV10. The steepest slope of a uniform reversal's energy against its polarisation, in stress-free cells, against alloy films' coercive fields: 4.0 times as large on 9 values (mark 50%). This missed our marks. In clamped AlScN it's 6 times. Films switch by nuclei and moving walls. That slope's relative changes, against those of coercive fields: the changes are 39% off; 12 of 14 go the right way. This met our marks."], "members": [{"member": "n = 0 (Al48N48)", "r²SCAN+rVV10": 356.3, "r²SCAN": 363.1, "PBEsol": 321.0, "LDA": 325.9, "HSE06": 353.6, "RPA@r²SCAN": 359.3}, {"member": "n = 4 (Al44Sc4N48)", "r²SCAN+rVV10": 304.0, "r²SCAN": 311.4, "PBEsol": 266.1, "LDA": 267.4, "HSE06": 301.8}, {"member": "n = 8 (Al40Sc8N48)", "r²SCAN+rVV10": 259.3, "r²SCAN": 267.6, "PBEsol": 219.9, "LDA": 217.7, "HSE06": 257.3}, {"member": "n = 12 (Al36Sc12N48)", "r²SCAN+rVV10": 215.5, "r²SCAN": 225.4, "PBEsol": 175.9, "LDA": 170.3, "HSE06": 214.1}, {"member": "n = 13 (Al35Sc13N48)", "r²SCAN+rVV10": 206.5, "r²SCAN": 216.9, "PBEsol": 166.7, "LDA": 160.2, "HSE06": 205.4}, {"member": "n = 16 (Al32Sc16N48)", "r²SCAN+rVV10": 166.7, "r²SCAN": 178.9, "PBEsol": 126.6, "LDA": 116.9, "HSE06": 166.0}, {"member": "n = 20 (Al28Sc20N48)", "r²SCAN+rVV10": 113.5, "r²SCAN": 130.3, "PBEsol": 71.4, "LDA": 52.7, "HSE06": 113.4}, {"member": "n = 24 (Al24Sc24N48)", "note": "The wurtzite phase isn't kept in PBEsol and LDA.", "r²SCAN+rVV10": 40.7, "r²SCAN": 59.7, "HSE06": 40.9}], "agreement": {"margin": 2.0, "all methods": {"on_each_member's_sign": {"agree": 8, "disagree": 0}, "on_each_pair's_order": {"agree": 28, "disagree": 0}}, "r²SCAN against r²SCAN+rVV10": {"on_each_member's_sign": {"agree": 8, "disagree": 0}, "on_each_pair's_order": {"agree": 28, "disagree": 0}, "mean_difference": 11.4, "mean_absolute_difference_as_percent_of_the_mean_size": 5.5, "mean_absolute_difference_in_changes_between_members_as_percent_of_their_mean_size": 4.2}, "HSE06 against r²SCAN+rVV10": {"on_each_member's_sign": {"agree": 8, "disagree": 0}, "on_each_pair's_order": {"agree": 28, "disagree": 0}, "mean_difference": -1.25, "mean_absolute_difference_as_percent_of_the_mean_size": 0.6, "mean_absolute_difference_in_changes_between_members_as_percent_of_their_mean_size": 1.0}, "PBEsol against r²SCAN+rVV10": {"on_each_member's_sign": {"agree": 7, "disagree": 0}, "on_each_pair's_order": {"agree": 21, "disagree": 0}, "mean_difference": -39.2, "mean_absolute_difference_as_percent_of_the_mean_size": 16.9, "mean_absolute_difference_in_changes_between_members_as_percent_of_their_mean_size": 2.4}, "LDA against r²SCAN+rVV10": {"on_each_member's_sign": {"agree": 7, "disagree": 0}, "on_each_pair's_order": {"agree": 21, "disagree": 0}, "mean_difference": -44.4, "mean_absolute_difference_as_percent_of_the_mean_size": 19.2, "mean_absolute_difference_in_changes_between_members_as_percent_of_their_mean_size": 11.6}}}, {"quantity": "the barrier on the lowest free path found, in meV per formula unit", "methods_and_checks": ["DFT, from structures that the learned potential PET-MAD proposed. Each semilocal functional has its own relaxations, and any other method is a single point on those of r²SCAN+rVV10. A film is a bulk cell, strained from its own composition's stress-free wurtzite phase. A barrier is its top over the starting state, so it leaves out the larger climb from any lower structure on the way. On a free path the rows of atoms needn't reverse in step, so its barrier depends on the cell's size. The main method is r²SCAN+rVV10. The other methods have only the saddle that is highest in the main one. Barriers have no measured values. The nearest checks against measurements follow, for r²SCAN+rVV10. The steepest slope of a uniform reversal's energy against its polarisation, in stress-free cells, against alloy films' coercive fields: 4.0 times as large on 9 values (mark 50%). This missed our marks. In clamped AlScN it's 6 times. Films switch by nuclei and moving walls. That slope's relative changes, against those of coercive fields: the changes are 39% off; 12 of 14 go the right way. This met our marks."], "members": [{"member": "n = 0 (Al48N48)", "r²SCAN+rVV10": 91.8, "r²SCAN": 88.4, "PBEsol": 89.2, "LDA": 92.5, "HSE06": 89.1}, {"member": "n = 4 (Al44Sc4N48)", "r²SCAN+rVV10": 80.0, "r²SCAN": 76.8, "PBEsol": 77.8, "LDA": 80.8, "HSE06": 77.2}, {"member": "n = 8 (Al40Sc8N48)", "r²SCAN+rVV10": 73.7, "r²SCAN": 70.6, "PBEsol": 71.6, "LDA": 74.4, "HSE06": 70.8}, {"member": "n = 12 (Al36Sc12N48)", "r²SCAN+rVV10": 71.0, "r²SCAN": 69.3, "PBEsol": 67.4, "LDA": 69.2, "HSE06": 68.6}, {"member": "n = 13 (Al35Sc13N48)", "r²SCAN+rVV10": 65.8, "r²SCAN": 64.1, "PBEsol": 62.0, "LDA": 63.4, "HSE06": 63.3}, {"member": "n = 16 (Al32Sc16N48)", "r²SCAN+rVV10": 55.3, "r²SCAN": 53.8, "PBEsol": 52.2, "LDA": 52.7, "HSE06": 52.5}, {"member": "n = 20 (Al28Sc20N48)", "r²SCAN+rVV10": 45.0, "r²SCAN": 46.2, "PBEsol": 37.4, "LDA": 32.6, "HSE06": 43.3}, {"member": "n = 24 (Al24Sc24N48)", "note": "The wurtzite phase isn't kept in PBEsol and LDA.", "r²SCAN+rVV10": 25.6, "r²SCAN": 30.9, "HSE06": 24.8}], "agreement": {"margin": 2.0, "all methods": {"on_each_member's_sign": {"agree": 8, "disagree": 0}, "on_each_pair's_order": {"agree": 27, "disagree": 0, "too_close_to_tell": 1}}, "r²SCAN against r²SCAN+rVV10": {"on_each_member's_sign": {"agree": 8, "disagree": 0}, "on_each_pair's_order": {"agree": 27, "disagree": 0, "too_close_to_tell": 1}, "mean_difference": -1.01, "mean_absolute_difference_as_percent_of_the_mean_size": 4.2, "mean_absolute_difference_in_changes_between_members_as_percent_of_their_mean_size": 12.6}, "HSE06 against r²SCAN+rVV10": {"on_each_member's_sign": {"agree": 8, "disagree": 0}, "on_each_pair's_order": {"agree": 28, "disagree": 0}, "mean_difference": -2.33, "mean_absolute_difference_as_percent_of_the_mean_size": 3.7, "mean_absolute_difference_in_changes_between_members_as_percent_of_their_mean_size": 3.1}, "PBEsol against r²SCAN+rVV10": {"on_each_member's_sign": {"agree": 7, "disagree": 0}, "on_each_pair's_order": {"agree": 21, "disagree": 0}, "mean_difference": -3.57, "mean_absolute_difference_as_percent_of_the_mean_size": 5.2, "mean_absolute_difference_in_changes_between_members_as_percent_of_their_mean_size": 10.5}, "LDA against r²SCAN+rVV10": {"on_each_member's_sign": {"agree": 7, "disagree": 0}, "on_each_pair's_order": {"agree": 21, "disagree": 0}, "mean_difference": -2.43, "mean_absolute_difference_as_percent_of_the_mean_size": 4.4, "mean_absolute_difference_in_changes_between_members_as_percent_of_their_mean_size": 24.9}}}, {"quantity": "the polarisation that reverses by the layered hexagonal structure, in μC/cm²", "methods_and_checks": ["DFT, from structures that the learned potential PET-MAD proposed. Each semilocal functional has its own relaxations, and any other method is a single point on those of r²SCAN+rVV10. A film is a bulk cell, strained from its own composition's stress-free wurtzite phase. The nearest checks against measurements follow, for r²SCAN+rVV10. The polarisation, against the remanent one of AlScN, AlBN, AlYN, AlGdN, GaScN and ZnMgO films: 7% off on 15 values (mark 10%); the changes are 37% off; 6 of 6 go the right way. This met our marks."], "members": [{"member": "n = 0 (Al48N48)", "r²SCAN+rVV10": 130.3, "r²SCAN": 130.0, "PBEsol": 128.9, "LDA": 131.0}, {"member": "n = 4 (Al44Sc4N48)", "r²SCAN+rVV10": 124.2, "r²SCAN": 124.2, "PBEsol": 122.8, "LDA": 124.6}, {"member": "n = 8 (Al40Sc8N48)", "r²SCAN+rVV10": 117.8, "r²SCAN": 118.0, "PBEsol": 116.3, "LDA": 117.6}, {"member": "n = 12 (Al36Sc12N48)", "r²SCAN+rVV10": 110.6, "r²SCAN": 111.2, "PBEsol": 108.8, "LDA": 109.4}, {"member": "n = 13 (Al35Sc13N48)", "r²SCAN+rVV10": 109.7, "r²SCAN": 110.3, "PBEsol": 107.7, "LDA": 108.2}, {"member": "n = 16 (Al32Sc16N48)", "r²SCAN+rVV10": 103.2, "r²SCAN": 104.4, "PBEsol": 100.3, "LDA": 99.8}, {"member": "n = 20 (Al28Sc20N48)", "r²SCAN+rVV10": 93.4, "r²SCAN": 96.0, "PBEsol": 87.4, "LDA": 82.5}, {"member": "n = 24 (Al24Sc24N48)", "note": "The wurtzite phase isn't kept in PBEsol and LDA.", "r²SCAN+rVV10": 66.8, "r²SCAN": 74.1}], "agreement": {"margin": 0.3, "all methods": {"on_each_member's_sign": {"agree": 8, "disagree": 0}, "on_each_pair's_order": {"agree": 28, "disagree": 0}}, "r²SCAN against r²SCAN+rVV10": {"on_each_member's_sign": {"agree": 8, "disagree": 0}, "on_each_pair's_order": {"agree": 28, "disagree": 0}, "mean_difference": 1.52, "mean_absolute_difference_as_percent_of_the_mean_size": 1.5, "mean_absolute_difference_in_changes_between_members_as_percent_of_their_mean_size": 10.8}, "PBEsol against r²SCAN+rVV10": {"on_each_member's_sign": {"agree": 7, "disagree": 0}, "on_each_pair's_order": {"agree": 21, "disagree": 0}, "mean_difference": -2.43, "mean_absolute_difference_as_percent_of_the_mean_size": 2.2, "mean_absolute_difference_in_changes_between_members_as_percent_of_their_mean_size": 10.8}, "LDA against r²SCAN+rVV10": {"on_each_member's_sign": {"agree": 7, "disagree": 0}, "on_each_pair's_order": {"agree": 21, "disagree": 0}, "mean_difference": -2.3, "mean_absolute_difference_as_percent_of_the_mean_size": 2.3, "mean_absolute_difference_in_changes_between_members_as_percent_of_their_mean_size": 27.2}}}]}